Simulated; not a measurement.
{"step": "Al(CH3CH(CH2)CH3)3I* → Al(CH3CH(CH2)CH3)2I* + CH3CH(CH2)CH3*", "abbreviations": {"CH3CH(CH2)CH3": "isobutyl, C4H9"}, "face": "Al₃Ti(110)", "about": "Part of a network of reactions for the thermal atomic layer deposition of Al3Ti on itself. The slab was cut from the crystal at rev-vdW-DF2's lattice (a = 3.833, c = 8.610 Å), and is 8.1 Å thick, with its lowest 57% of atoms held and Al outermost. In rev-vdW-DF2 it had the lowest surface energy of 23 endings of 9 low-index faces that aren't polar, each in its smallest cell, at chemical potentials midway between those of the film's equilibria with its two neighbouring solids. In rev-vdW-DF2's tests of this slab with Cl, CO and an adatom, a finer k-mesh than the energies' moved an energy of adsorption by up to 0.03 eV (1.9%), a wider cell (where the site was the same) by 0.007 eV (0.5%), and more held layers by 0.07 eV (4.5%), where the percentages are of those energies' mean size.", "method": "Plane-wave PAW DFT in our DFT code. rev-vdW-DF2 made the structures and vibrations, from starts that learned potentials proposed, and r²SCAN+rVV10, optB88-vdW and RPBE are single points on those structures. optB88-vdW is close kin to rev-vdW-DF2, so their agreement shows little, and RPBE has no dispersion, so it binds large fragments too weakly. A star marks what is adsorbed. Each fragment is alone in its cell on a clean face, where a film that grows is crowded and rough. Energies are electronic, with no zero-point energy unless they say so. The slab is Al88Ti24, with its lowest 64 atoms held, in a cell of 1.87 nm² by 27.5 Å, with a dipole correction. Its k-mesh is 2×2 shifted for structures and 2×2 shifted for energies, which are extrapolated from a Gaussian smearing of 0.2 eV. Each energy had a search for lower electronic states. rev-vdW-DF2's also tested for a magnet, and the other methods have spin only where it found one. Wavenumbers are with the slab held still, so by the reduced mass the stretch of a bond to one of its atoms is too low, by up to about half where that atom is much the lighter. Reactants and products are each at their lowest found, and apart, from runs that aren't among those timed here. Atoms count as bonded within 1.22 times the sum of their covalent radii plus 0.1 Å, and hollows of different stacking aren't told apart.", "search": "The learned potential PET-MAD began 18 scans and 40 guesses with the bonds half made, and refined the lowest, which it also tried at 24 other places. Another learned potential climbed from 32 copies of the lowest tops. DFT tried 5 of the lowest paths, and a lower one may exist. Moves between sites and conformers are taken to be faster than the step. One calculator jumped between all these structures, which is the likely cause of any warning on its trajectory's energy.", "known_errors": ["Against 15 barriers of small molecules on Ru, Rh, Ir and NiAl, derived from measurements (three are those of functionals that match molecular beams, one of them RPBE), the mean absolute error was 0.41 eV (46% of the mean size) in rev-vdW-DF2, 0.50 (55%) in r²SCAN+rVV10, 0.35 (39%) in optB88-vdW and 0.16 (18%) in RPBE. On average rev-vdW-DF2 put the 7 from the gas 0.56 eV (77%) too low, the 5 splittings on the surface 0.29 eV (31%) too low and the 3 recombinations 0.28 eV (22%) too high. In rev-vdW-DF2, 29 differences between them of over 0.2 eV (0.87 on average) were 58% off, and 86% had the right sign. So rev-vdW-DF2 missed our pass mark (0.2 eV and 25%, with differences under 50% off and 85% right in sign). RPBE met it. Trends between faces are barely tested. No measured case had a halogen, a precursor or a large ligand, or was on Mo or a silicide.", "In all 26 whole reactions that were checked against tabulated enthalpies (of metal halides, carbonyls and RuO₄), all four methods put the way from the gaseous precursor to the film too far uphill, by a mean 1.6 to 1.9 eV a molecule (47% to 57% of the mean size). Their spread doesn't show this error, and how it's shared among the steps is unknown.", "A random 162 steps were searched again on PET-MAD alone, about three times as hard and from another seed. In rev-vdW-DF2 its top was over 0.1 eV lower (about 14% of a typical barrier) in 24, and that much higher in 11. Only 10 of the lower ones were converged saddles that lead to the products, and those were at most 0.5 eV lower.", "As a test of the program alone, VASP made r²SCAN+rVV10 single points on the same structures for 1099 steps of smaller fragments without spin. Its barriers differed from our DFT code's by a mean 0.004 eV (0.6% of their mean size), and by at most 0.03."], "outcome": "The top is a saddle that was converged on DFT's forces, with a negative curvature along its mode. DFT relaxations from its two sides gave the structures before and after it. Those could stop at 0.05 eV/Å, so either may be a shelf and no true minimum.", "reaction_energy_eV": {"rev-vdW-DF2": -0.33, "r²SCAN+rVV10": -0.42, "optB88-vdW": -0.17, "RPBE": -0.17, "range": "0.25 eV, 92% of their mean size (0.25 eV without RPBE)", "signs": "agree"}, "in_rev-vdW-DF2": {"apart": {"Al(CH3CH(CH2)CH3)3I*": "I to 1 Al", "Al(CH3CH(CH2)CH3)2I*": "Al to 3 Al and 1 Ti; C to 1 Al; I to 1 Al", "CH3CH(CH2)CH3*": "C to 1 Al"}, "along_the_path": {"before": {"eV_against_the_top_on_the_structures_mesh": -0.22, "parting_Al1–C28_Å": 2.01, "bonded": "no bond to the slab"}, "top": {"eV_against_the_top_on_the_structures_mesh": 0.0, "parting_Al1–C28_Å": 2.1, "bonded": "no bond to the slab"}, "after": {"eV_against_the_top_on_the_structures_mesh": -0.49, "parting_Al1–C28_Å": 3.23, "bonded": "C to 1 Al"}}, "at_the_top": {"bonds_to_the_slab_Å": "none, and the nearest contact is 2.19 Å", "own_bonds_Å": {"Al1–C2": 2.03, "C2–C5": 1.54, "C5–C7": 1.53, "C5–C11": 1.53, "Al1–C15": 2.02, "C15–C18": 1.54, "C18–C20": 1.53, "C18–C24": 1.53, "Al1–C28": 2.1, "C28–C31": 1.54, "C31–C33": 1.53, "C31–C37": 1.53, "Al1–I41": 2.62}, "bader_charge_e": -0.95, "bader_charges_e": {"Al1": 2.23, "C2": -0.63, "C5": 0.08, "C7": 0.01, "C11": 0.02, "C15": -0.64, "C18": 0.09, "C20": 0.01, "C24": 0.02, "C28": -0.75, "C31": 0.07, "C33": 0.01, "C37": 0.01, "I41": -0.73}, "work_function_eV": {"clean": 4.31, "with_it": 5.08}, "largest_move_of_a_slab_atom_Å": 0.22, "wavenumbers_cm-1": "11i 18 25 36 39 47 57 68 70 75 84 91 95 102 115 150 164 184 196 213 227 236 238 256 275 279 286 309 319 340 355 384 386 399 412 419 472 519 577 603 664 706 785 805 809 891 891 900 910 921 924 929 932 941 948 960 966 1002 1010 1037 1099 1107 1142 1145 1152 1155 1169 1171 1183 1288 1291 1293 1296 1302 1313 1327 1336 1339 1342 1349 1354 1361 1366 1380 1418 1421 1427 1432 1434 1436 1437 1441 1447 1447 1451 1454 2674 2720 2739 2805 2819 2859 2875 2881 2894 2905 2907 2910 2916 2919 2934 2943 2953 2968 2977 2979 2982 2982 2987 2997 3013 3016 3020", "structure_Å": "Al1 0.00 0.00 3.32; C2 -1.75 -0.88 2.78; H3 -1.46 -1.46 1.87; H4 -2.43 -0.08 2.45; C5 -2.46 -1.82 3.77; H6 -2.47 -1.31 4.76; C7 -3.92 -2.09 3.39; H8 -3.99 -2.64 2.43; H9 -4.43 -2.70 4.16; H10 -4.49 -1.15 3.28; C11 -1.70 -3.14 3.93; H12 -0.66 -2.97 4.24; H13 -2.18 -3.79 4.67; H14 -1.68 -3.69 2.97; C15 1.73 -0.91 2.81; H16 1.51 -1.76 2.14; H17 2.23 -0.11 2.19; C18 2.75 -1.36 3.88; H19 2.80 -0.58 4.66; C20 4.16 -1.54 3.31; H21 4.16 -2.37 2.57; H22 4.52 -0.63 2.81; H23 4.89 -1.81 4.09; C24 2.28 -2.66 4.55; H25 1.32 -2.52 5.06; H26 3.01 -3.00 5.30; H27 2.17 -3.46 3.80; C28 -0.03 2.02 2.72; H29 -0.75 2.47 2.00; H30 -0.69 2.12 3.62; C31 1.14 3.00 2.88; H32 1.60 3.12 1.87; C33 2.26 2.53 3.81; H34 3.06 3.28 3.85; H35 1.89 2.37 4.84; H36 2.71 1.58 3.47; C37 0.63 4.38 3.32; H38 -0.14 4.76 2.63; H39 1.45 5.12 3.35; H40 0.19 4.32 4.33; I41 -0.11 0.23 5.93"}}, "notes": ["Whatever has over nine atoms other than H is in a wider cell than the rest. Each energy is taken against its own cell's clean slab."], "run_times": ["a search for a fragment's poses with the learned potential PET-MAD (153 atoms): 1,947 s on 16 vCPUs (AMD EPYC).", "a search for a step's saddles with the learned potential PET-MAD (153 atoms): 2,508 s on 16 vCPUs (AMD EPYC).", "rev-vdW-DF2 search for a saddle and its ends in our DFT code, with the learned potential PET-MAD choosing the steps, 3 runs (153 atoms): 1,333 to 3,576 s each on 16 vCPUs (AMD EPYC, Intel Xeon).", "rev-vdW-DF2 relaxation of a slab in our DFT code (112 atoms): 39 s on 16 vCPUs (AMD EPYC).", "rev-vdW-DF2 single point on a slab in our DFT code, with a search for lower electronic states, 3 runs (112 to 153 atoms): 21 to 249 s each on 16 vCPUs (AMD EPYC).", "r²SCAN+rVV10 single point on a slab in our DFT code, with a search for lower electronic states, 2 runs (112 to 153 atoms): 121 to 126 s each on 16 vCPUs (AMD EPYC).", "optB88-vdW single point on a slab in our DFT code, with a search for lower electronic states, 2 runs (112 to 153 atoms): 41 to 42 s each on 16 vCPUs (AMD EPYC).", "RPBE single point on a slab in our DFT code, with a search for lower electronic states, 2 runs (112 to 153 atoms): 27 to 136 s each on 16 vCPUs (AMD EPYC, Intel Xeon).", "searches for saddles and their ends with a learned potential, and not DFT (153 atoms): 28 s on one shared H100.", "rev-vdW-DF2 relaxation of a held top in our DFT code, with the learned potential PET-MAD choosing the steps, 2 runs (153 atoms): 116 to 194 s each on 16 vCPUs (Intel Xeon).", "rev-vdW-DF2 force constants of an adsorbate by finite differences in our DFT code, 7 runs (153 atoms): 842 to 3,167 s each on 16 vCPUs (AMD EPYC, Intel Xeon)."]}